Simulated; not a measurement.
{"formula": "BaWTeO5F2", "space_group": "P2_1/c", "property": "point defect", "of": {"defect": "Te vacancy"}, "method": {"name": "HSE06 supercell at one k-point, with the atoms held where r²SCAN left them after a search in PBEsol, and corrected for its size", "program": "VASP 6.6.1, with our DFT code for the band gap and the permittivities, and pydefect 0.10.1 for the correction", "known_error": "This sort of defect wasn't checked systematically, but donors' levels deeper than 0.1 eV were 0.3 eV from measured ones on average, and anion vacancies' 0.5 eV; it binds localised holes less deeply than our study in r²SCAN, by up to 2 eV in the widest gaps."}, "notes": ["Charges from +2 to −4 were calculated, in a supercell of 80 atoms whose images lie 11.0 Å apart. There, at one mean-value k-point, away from Γ, VASP relaxed 47 defect structures with PBEsol, and then, with r²SCAN, the best at each charge that the defect held. A relaxation stops, often at its first step in the second functional, once it is predicted to gain under 4 meV more in the first or 8 meV in the second, and that gain is counted. One that runs out of steps may have up to 50 meV left. The size correction (after Kumagai and Oba) uses a static permittivity of 8 to 27 by axis.", "Each charge's spin was chosen at a k-point that splits degenerate levels, and in PBEsol unless another came close there, so a higher one may be the true one. Only the nearest neighbours are listed, so longer bonds may be left out.", "In such a compound of W, HSE06's gap may be too wide as well as too narrow, and the levels' depths err with it.", "The remaining notes are on the crystal's structure and ground state.", "In a wide-gap oxide of Ti, V, Nb, Ta, Mo or W, the gap in r²SCAN is typically 0 to 15% below the measured edge of absorption, by our tests."], "caution": "Some of these results are doubtful; see the notes after them.", "values": {"host_band_gap_eV": 4.53, "stable_charges": null, "transition_levels": [{"charges": "+2/0", "above_valence_band_eV": null, "below_conduction_band_eV": null}, {"charges": "0/-2", "above_valence_band_eV": null, "below_conduction_band_eV": null}, {"charges": "-2/-4", "above_valence_band_eV": 2.84, "below_conduction_band_eV": 1.7}]}, "structure": {"cell": {"a": 5.488, "b": 9.968, "c": 12.33, "beta": 115.14}, "sites": [["Ba", "4e", 0.0793, 0.044, 0.3378], ["W", "4e", 0.3875, 0.2349, 0.641], ["Te", "4e", 0.4287, 0.6114, 0.5714], ["O", "4e", 0.2657, 0.736, 0.7684], ["O", "4e", 0.2885, 0.0984, 0.15], ["O", "4e", 0.2925, 0.1617, 0.7588], ["O", "4e", 0.2897, 0.5147, 0.408], ["O", "4e", 0.4083, 0.2495, 0.9852], ["F", "4e", 0.0002, 0.6715, 0.9718], ["F", "4e", 0.4163, 0.0309, 0.5999]], "relaxed_in": "r²SCAN", "starting_structure": "a measured one from the Crystallography Open Database"}, "ground_state": {"method": "r²SCAN", "program": "our DFT code", "energy_above_hull_meV_per_atom": 0, "magnetic_order": "none"}, "notes_on_the_results": {"notes": ["VASP then ran HSE06 on seven of the defect's structures and on the perfect cell, with the atoms held. Those are the states that were stable in r²SCAN or might become so, and the hybrid hasn't tested any other charge. The valence-band top is the perfect cell's highest level, moved by r²SCAN's step from its k-point to the true top, and the gap of 4.5 eV is HSE06's by our DFT code. These values leave out spin–orbit coupling, which narrows the ground state's gap by 0.05 eV.", "As the Fermi level rises through the gap, the defect's charge seems to go from +2 to 0, then −2, then −4. (+2/0) isn't settled, and came out 1.07 eV above the valence-band top and 3.46 eV below the conduction-band bottom. It takes more than one electron at once (negative U), and there the charge +1 lies 0.20 eV higher. (0/−2) isn't settled: at a charge of −1, its hole might trap itself in so polar a crystal, and no distortion that would trap it was calculated. Whatever that state's energy, the charges 0 and −2 cross 1.81 eV above the valence-band top and 2.72 eV below the conduction-band bottom. The charge of 0 may not be stable at all, since the state at a charge of −1 may lie lower. (−2/−4) lies 2.84 eV above the valence-band top and 1.70 eV below the conduction-band bottom. It takes more than one electron at once (negative U), and there the charge −3 lies 0.31 eV higher.", "Counting from the valence-band top, the study from r²SCAN's energies, in the same gap, has (+2/0) at 1.10 eV; (0/−2) unsettled at 1.59 eV; (−2/−3) at 2.74 eV; (−3/−4) at 2.85 eV. That study's energy at a charge of −3 isn't plain r²SCAN's, whose self-interaction tends to spread a carrier. The trapped hole's energy is taken from its orbital, as calculated in the same structure without that carrier.", "At a charge of −4, its 4 nearest O (at first 1.92 to 2.07 Å away) move by 0.1 to 0.3 Å outwards. At a charge of −2, its 4 nearest O (at first 1.92 to 2.07 Å away) move by 0.1 to 0.6 Å outwards. At a charge of 0, with two unpaired electrons and 99% of the atoms' spin on two O, one O atom nearby moves 1.8 Å, into the empty site, and then has 1 O at 1.21 Å, while 2 other O atoms move 0.9 to 1.5 Å. At a charge of +2, one O atom nearby moves 1.9 Å, into the empty site, and then has 1 O at 1.35 Å, while 2 other O atoms move 1.6 to 1.7 Å, and 4 atoms have between them formed 2 O–O bonds of 1.33 to 1.35 Å.", "At a charge of +2, HSE06 leaves a force of 0.8 eV/Å, net of any in the perfect cell, on an atom, so that state might gain up to some tenths of an eV by relaxing. With self-interaction taken out, the study in r²SCAN traps a hole 2.85 eV from the valence-band top, at a charge of −3. Methods can differ by half an eV or more on such a carrier, even on one structure.", "At a charge of +1 and −2 at least one starting structure didn't settle, or rearranged the whole cell, and is left out. At a charge of −2 or above, the vacancy's holes can bond the anions around it in many ways. So further starting structures brought those anions together, or moved one towards the empty site. The most promising new structures, if any, were also relaxed in r²SCAN, and count where it finds them clearly lower. A still lower one isn't ruled out."]}, "run_times": {"this_property": ["Our DFT code, r²SCAN single point (40 atoms, 16 k-points): 24 s on 4 vCPUs (AMD EPYC).", "Our DFT code, HSE06 single point with band energies (40 atoms, 8 k-points, bands at 1 k-point): 5.1 min on 16 vCPUs (AMD EPYC).", "Our DFT code, r²SCAN single point with band energies (40 atoms, 45 k-points, bands at 4 k-points): 18 s on 16 vCPUs (AMD EPYC).", "Our DFT code, r²SCAN DFPT Γ-point phonons, permittivity and Born charges with their ground state (40 atoms, 16 k-points, further k-points of its own for the field's response): 2.2 min on 16 vCPUs (AMD EPYC).", "pydefect, finite-size charge corrections, 55 runs: 2 to 6 s each on 4 vCPUs (AMD EPYC), summing to 2.7 min.", "Its runs, timed or not, include those on the perfect crystal, and the semilocal search for the defect's structures."]}}